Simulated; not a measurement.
{"formula": "SrZn2Al2", "space_group": "I4/mmm", "property": "orbital make-up of the electronic states", "method": {"name": "r²SCAN, with Löwdin's projections of the states", "program": "our DFT code", "known_error": "In our tests on 61 crystals, our DFT code and VASP agreed within 0.05 eV on a centre and 1 point on a share nine times in ten, but another choice of orbitals often changes a share by 10 to 60% of itself, and typically moves a centre by 0.1 eV, or by 0.3 for an early metal's d and 0.7 for a metal's p."}, "notes": ["Our DFT code projects the states on free atoms' orbitals, made orthogonal by Löwdin's method, and our own script averages over energy, so counts and shares are approximate.", "A shell's centre is the mean energy of the middle 80% of its filled states, over all its element's atoms, and its marks are the means around their 10% and 90% points. Its count includes its share of the bonds, so a formally empty shell has one too.", "In our tests against measurement (in arXiv:1505.05245 and arXiv:2007.11150), r²SCAN put the d states of Zn and Cd 1.6 to 3.2 eV too high.", "Energies are from the Fermi level, and states are counted down to −17 eV. A shell may have gaps between its marks, so its centre is a mean and needn't be a level. Weight in a distant band can pull a mark far out, and the centre too.", "Densities of states are of both spins, and are converged to about 5%, except beside narrow peaks and in dips. Those at the Fermi level are averaged over about 0.1 eV, so beside a steep edge they take in its tail.", "The rest of the states lies in shells that aren't named, such as most elements' outer s, or in no orbital, as between the atoms. Most metals' empty p shells aren't projected on, so their neighbours' counts and shares take in part of that weight.", "The empty d shell of Sr is projected on for the shares, and not for the counts.", "The d shell of Sr is wide enough to take in part of the neighbours' states, so its weight at the Fermi level can be too high."], "structure": {"cell": {"a": 4.238, "c": 11.327}, "sites": [["Sr", "2a", 0, 0, 0], ["Zn", "4e", 0, 0, 0.3866], ["Al", "4d", 0, 0.5, 0.25]], "relaxed_in": "r²SCAN", "starting_structure": "a calculated one from the Open Quantum Materials Database"}, "values": {"filled_shells": {"Zn 3d": {"electrons_per_atom": 9.9, "centre_eV": -7.47, "lower_mark_eV": -7.7, "upper_mark_eV": -7.2}, "Al 3p": {"electrons_per_atom": 2.9, "centre_eV": -2.75, "lower_mark_eV": -7.0, "upper_mark_eV": -0.5}}, "states_at_the_fermi_level_per_eV_per_atom": 0.34, "mean_states_per_eV_per_atom_in_ranges_from_the_fermi_level": {"−1.5 to 0 eV": 0.47, "−0.3 to 0 eV": 0.37, "0 to 0.3 eV": 0.32, "0 to 1.5 eV": 0.27}, "shares_at_the_fermi_level_percent": {"Al 3p": 44, "Sr 4d": 28, "Zn 3d": 1, "the rest": 27}, "states_at_the_fermi_level_per_eV_per_atom_of_its_element": {"Sr 4d": 0.48, "Zn 3d": 0.01, "Al 3p": 0.38}}, "ground_state": {"method": "r²SCAN", "program": "our DFT code", "energy_above_hull_meV_per_atom": 0, "magnetic_order": "none"}, "notes_on_the_results": {"notes": ["Within 1.5 eV of the Fermi level the density of states, per eV and atom and averaged over about 0.1 eV, is highest (0.61) at −1.15 eV. It stays above half of that from −2.83 to +0.23 eV, which reaches beyond those 1.5 eV. Within 1.5 eV of the Fermi level it is lowest (0.16) at +0.95 eV."]}, "run_times": {"this_property": ["Our DFT code, r²SCAN single point with density of states, 2 runs (5 atoms, 9×9×9 k-mesh, 17×17×17 k-mesh for the density of states): 20 to 21 s each on 4 vCPUs (AMD EPYC).", "Of these, the runs added for the analysis of the shells (methods run: r²SCAN) used 80 vCPU-seconds.", "Of these, the runs added for the analysis of the Fermi level (methods run: r²SCAN) used 84 vCPU-seconds.", "A calculation may also rest on runs that weren't added for it."]}}